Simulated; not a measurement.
{"formula": "SrAlF5", "space_group": "P2_12_12_1", "property": "refractive index and optical absorption", "method": {"name": "r²SCAN by independent particles, moved to HSE06's gap, without excitons, local fields, phonons or spin–orbit coupling", "program": "dft", "known_error": "In our tests on 54 crystals with direct gaps over 1.2 eV, it missed the refractive index measured below the gap by 3% on average, while Abbe numbers were about a quarter too high, and absorption near the edge was often only half the measured."}, "notes": ["The onsets rest on HSE06's gap, which is too narrow in such halides, and leave out excitons, which lower a real edge and so take back part of that error. In our tests on five, that gap lay from 1.5 eV under the measured edge of absorption to 0.3 above it.", "The remaining notes are on the crystal's structure and ground state.", "The gap of a halide in r²SCAN is typically 25 to 35% too narrow, by our tests."], "values": {"refractive_index_at_long_wavelengths": 1.44, "electronic_permittivity": 2.07, "refractive_index_at_589_nm": 1.44, "refractive_index_at_589_nm_by_polarisation": {"along a": 1.44, "along b": 1.44, "along c": 1.45}, "birefringence_at_long_wavelengths": 0.005, "birefringence_at_589_nm": 0.005, "abbe_number": 130, "onset_of_direct_absorption_at_1_per_μm_eV": 10.03, "onset_above_band_gap_eV": 0.21, "onset_of_direct_absorption_at_10_per_μm_eV": 10.88, "direct_absorption_at_589_nm_per_μm": 0, "efficiency_of_an_ideal_solar_cell_0.5_μm_thick_by_direct_absorption_percent": 0.0}, "structure": {"cell": {"a": 4.859, "b": 5.343, "c": 13.197}, "sites": [["Sr", "4a", 0.237, 0.1539, 0.3439], ["Al", "4a", 0.1925, 0.147, 0.0884], ["F", "4a", 0.036, 0.8468, 0.4916], ["F", "4a", 0.0565, 0.8799, 0.027], ["F", "4a", 0.0779, 0.6448, 0.3181], ["F", "4a", 0.1099, 0.0419, 0.6724], ["F", "4a", 0.1829, 0.5766, 0.646]], "relaxed_in": "r²SCAN", "starting_structure": "a guess, made by putting other elements into another crystal's structure, and relaxing or resizing it with learned potentials"}, "ground_state": {"method": "r²SCAN", "program": "dft", "energy_above_hull_meV_per_atom": 10, "magnetic_order": "none"}, "notes_on_the_results": {"notes": ["Every transition is moved up by 1.35 eV, which makes the least direct gap 9.82 eV, as in HSE06. That is also its band gap.", "The transition across r²SCAN's least direct gap, at Γ, is forbidden or nearly so: its Kane energy 2|p|²/m is under 0.01 eV. The first transition at that point whose mean Kane energy is 1 eV or more lies 0.04 eV higher.", "Some polarisation reaches 1 per μm at 9.90 eV, and at 10.12 eV all of them do, a spread of 0.22 eV. By axis, it is first reached at 9.90 eV along a, 10.09 eV along b and 10.12 eV along c.", "Up to 17 eV, the mean ε₂, smoothed by 0.1 eV, has a peak of 2.3 at 13.5 eV.", "The remaining notes are on the crystal's structure and ground state.", "The crystal lies 10 meV per atom above another structure of this formula, a measured one (COD 1545625) in space group P2_1/c."]}, "run_times": {"this_property": ["HSE06 single point with band energies (28 atoms, 18 k-points, bands at 6 k-points): 32 s on 16 vCPUs (AMD EPYC).", "r²SCAN single point with independent-particle optics (28 atoms, 60 k-points, 30-point k-mesh for the optics, 209 bands, k·p interpolation between the k-points): 2.5 min on 4 vCPUs (AMD EPYC).", "r²SCAN single point with independent-particle optics (28 atoms, 60 k-points, 1 k-point for the optics, 83 empty bands): 53 s on 4 vCPUs (AMD EPYC).", "Together these used 22 vCPU-minutes."]}}